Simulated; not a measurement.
{"material": "Mo5As4", "space_group": "I4/m (87)", "method": "Plane-wave PAW DFT in our DFT code, on a perfect, fully ordered crystal, which may really be disordered, or stable only at another pressure or temperature. The main method, r²SCAN, relaxed it at 0 K within its space group, and searched its primitive cell for a lower electronic or magnetic state. Its Fermi surface is in r²SCAN, PBEsol, LAK (the meta-GGA of Lebeda, Aschebrock and Kümmel), HSE06 and r²SCAN with spin–orbit coupling, all from that structure and any moments, with no further search. Spin–orbit coupling is left out unless it's named. The interpolated bands were cut into sheets at a row of energies, for a thermal mean at 295 K, and Chambers's formula was summed over the electrons' semiclassical orbits on them, without magnetic breakdown. Except in any section on phonons, the scattering isn't calculated. Every state is assumed to have either the same mean free path λ or the same relaxation time, whose size then cancels from the weak-field Hall coefficient.", "definitions": "The Hall tensor R is that of E = (R B) × J, and is negative for electrons. Its mean is a third of its trace. The Hall density is 1/|eR|, from that mean, and counts the carriers only for a single round pocket. ρλ is the resistivity times an equal path, and its mean is that of the mean conductivity. The Hall mobility is the size of the mean R over the mean resistivity, so in an anisotropic metal it mixes directions. It's left out where the anisotropy is extreme, or puts it above the mobility for every choice of axes. The ballistic conductance is per area of the named plane. x lies along a, y in the plane of a and b, and z at right angles to both.", "tests": "Our tests, as shares of a Hall tensor's largest component (or of 0.5e-10 m³/C, if that is more), for assumed scattering: in the main method, finer meshes and sheets moved about 4,000 metals' tensors at 0 K by a median 0.3%, about one in 100 by over 10%, and the worst by 56%. Our own sum over the triangles stands in for the orbits where the usual sheets failed, where ρλ differs over tenfold between directions, or where the tensors at 0 and 295 K lie very far apart. In PBEsol, VASP with BoltzTraP2 repeated 131 cells of up to 8 atoms within a median 2.5% for equal paths and 5% for equal times, though a tenth were over about 20% off, and the worst 73%. The finer settings moved the mean transverse magnetoresistance at 100 T nm by a median 0.3% of itself and up to 20%, where it's over 0.001%. HSE06's k-mesh is twice as coarse as the others', and neither it nor the phonons' meshes were tested.", "lab_check": "Our Hall coefficients missed their lab check, which was fixed beforehand for equal paths. In 15 nonmagnetic compounds at room temperature, two of them silicides and none an aluminide, the main method's differed from the measured ones by a median 59%, with one sign wrong, and 5 of 14 elements' signs were wrong too. For equal times the compounds' differed by 57%, with no sign wrong. With the phonons' own scattering they differed by 39%, with no sign wrong, in the 14 that gave a value. Most of the measurements are of films or were read off figures, and three doubtful ones were left out. Other studies of three of our worst misses, which we looked for only afterwards, differ from those used by up to tenfold and lie nearer to ours, so these figures may overstate our errors up to twofold.", "series": ["The As–Mo system: Hall coefficients"], "doubts": ["Some of these results are doubtful; see the notes after them."], "with_the_phonons'_scattering": "Its phonons weren't calculated, so its stability is unchecked too.", "Hall_coefficient_at_295_K_for_assumed_scattering_1e-10_m3_C": {"r²SCAN": {"equal_mean_free_paths": {"field along a": -2.38, "field along c": 4.39, "mean": -0.119}, "equal_relaxation_times": {"field along a": -3.8, "field along c": -0.835, "mean": -2.81}}, "PBEsol": {"equal_mean_free_paths": {"field along a": -1.82, "field along c": 2.24, "mean": -0.469}, "equal_relaxation_times": {"field along a": -3.58, "field along c": -2.53, "mean": -3.23}}, "LAK": {"equal_mean_free_paths": {"field along a": -3.03, "field along c": 5.39, "mean": -0.219}, "equal_relaxation_times": {"field along a": -4.25, "field along c": -0.055, "mean": -2.85}}, "HSE06": {"equal_mean_free_paths": {"field along a": -3.11, "field along c": 6.04, "mean": -0.059}, "equal_relaxation_times": {"field along a": -4.22, "field along c": 0.431, "mean": -2.67}}, "r²SCAN with spin–orbit coupling": {"equal_mean_free_paths": {"field along a": -2.46, "field along c": 4.4, "mean": -0.176}, "equal_relaxation_times": {"field along a": -3.88, "field along c": -0.916, "mean": -2.89}}}, "its_mean_for_equal_paths": {"sign": "All 5 methods with a value have it negative, though they share that assumption.", "range_across_methods_1e-10_m3_C": 0.41, "as_percent_of_their_mean_size": 200.0}, "from_that_mean": {"PBEsol": {"sign": "as of electrons", "Hall_density_1e22_per_cm3": 13.3, "Hall_density_per_atom": 2.25, "Hall_mobility_for_each_nm_of_path_cm2_V_s": 0.253}}, "by_band_in_r²SCAN_for_equal_paths": {"about": "The bands near the Fermi level, upwards in energy, but for those with next to no part. Two that a screw axis sticks together on a face of the zone count as one.", "bands": [{"percent_of_the_conductivity": 46.1, "part_of_the_mean_Hall_coefficient_1e-10_m3_C": 0.219}, {"percent_of_the_conductivity": 34.9, "part_of_the_mean_Hall_coefficient_1e-10_m3_C": 0.376}, {"percent_of_the_conductivity": 19.1, "part_of_the_mean_Hall_coefficient_1e-10_m3_C": -0.713}]}, "magnetoresistance": {"about": "The rise of the resistivity in a field, in % and to no finer than 0.001, for equal paths. It depends only on the field times the path. A mean is over fields and currents along x, y and z. These values have no lab check.", "transverse_mean": {"r²SCAN": {"100 T nm": 1.3, "1000 T nm": 34.0}, "PBEsol": {"100 T nm": 1.4, "1000 T nm": 39.0}, "LAK": {"100 T nm": 1.2, "1000 T nm": 29.0}, "HSE06": {"100 T nm": 1.2, "1000 T nm": 28.0}, "r²SCAN with spin–orbit coupling": {"100 T nm": 1.1, "1000 T nm": 34.0}}, "longitudinal_mean": {"r²SCAN": {"100 T nm": 0.74, "1000 T nm": 23.0}, "PBEsol": {"100 T nm": 0.82, "1000 T nm": 25.0}, "LAK": {"100 T nm": 0.69, "1000 T nm": 21.0}, "HSE06": {"100 T nm": 0.72, "1000 T nm": 21.0}, "r²SCAN with spin–orbit coupling": {"100 T nm": 0.67, "1000 T nm": 23.0}}, "in_r²SCAN_at_100_T_nm": {"field along x": {"current along x": 1.0, "current along y": 2.3, "current along z": 0.6}, "field along y": {"current along x": 2.3, "current along y": 1.0, "current along z": 0.6}, "field along z": {"current along x": 0.86, "current along y": 0.86, "current along z": 0.17}}}, "Fermi_surface": {"r²SCAN": {"rho_lambda_1e-16_ohm_m2": {"along a": 38.2, "along c": 9.44, "mean": 18.9}, "mean_speed_1e5_m_s": 4.35, "ballistic_conductance_1e15_S_m2": {"(001)": 0.607, "(100)": 0.256, "(110)": 0.255, "(101)": 0.585, "(111)": 0.564}}, "PBEsol": {"rho_lambda_1e-16_ohm_m2": {"along a": 36.4, "along c": 9.38, "mean": 18.6}, "mean_speed_1e5_m_s": 3.96, "ballistic_conductance_1e15_S_m2": {"(001)": 0.615, "(100)": 0.264, "(110)": 0.267, "(101)": 0.593, "(111)": 0.572}}, "LAK": {"rho_lambda_1e-16_ohm_m2": {"along a": 39.4, "along c": 9.6, "mean": 19.4}, "mean_speed_1e5_m_s": 4.52, "ballistic_conductance_1e15_S_m2": {"(001)": 0.594, "(100)": 0.249, "(110)": 0.245, "(101)": 0.573, "(111)": 0.552}}, "HSE06": {"rho_lambda_1e-16_ohm_m2": {"along a": 41.7, "along c": 9.48, "mean": 19.6}, "mean_speed_1e5_m_s": 5.22, "ballistic_conductance_1e15_S_m2": {"(001)": 0.594, "(100)": 0.238, "(110)": 0.233, "(101)": 0.574, "(111)": 0.553}}, "r²SCAN with spin–orbit coupling": {"rho_lambda_1e-16_ohm_m2": {"along a": 38.7, "along c": 9.47, "mean": 19.1}, "mean_speed_1e5_m_s": 4.3, "ballistic_conductance_1e15_S_m2": {"(001)": 0.605, "(100)": 0.253, "(110)": 0.252, "(101)": 0.582, "(111)": 0.561}}}, "at_0_K": {"Hall_coefficient_1e-10_m3_C": {"r²SCAN": {"equal_mean_free_paths": {"field along a": -2.46, "field along c": 4.54, "mean": -0.122}, "equal_relaxation_times": {"field along a": -3.75, "field along c": -0.691, "mean": -2.73}}}, "largest_change_of_a_component_with_finer_meshes_and_sheets_in_r²SCAN": {"equal_mean_free_paths": {"1e-10_m3_C": 0.012, "percent_of_the_largest_component": 0.3}, "equal_relaxation_times": {"1e-10_m3_C": 0.009, "percent_of_the_largest_component": 0.2}}}, "copper_calculated_likewise": {"Hall_coefficient_at_295_K_1e-10_m3_C": {"with_the_phonons'_scattering": {"r²SCAN": -0.399, "PBEsol": -0.389, "RPBE": -0.477}, "equal_mean_free_paths": {"r²SCAN": -0.357, "PBEsol": -0.358, "LAK": -0.35, "HSE06": -0.375}, "equal_relaxation_times": {"r²SCAN": -0.452, "PBEsol": -0.453, "LAK": -0.444, "HSE06": -0.472}}, "transverse_magnetoresistance_at_100_T_nm_percent": {"r²SCAN": 0.027, "PBEsol": 0.027, "LAK": 0.027, "HSE06": 0.028}}, "structure_in_r²SCAN": {"conventional_cell": {"lengths_A": [9.6213, 9.6213, 3.2945], "angles_deg": [90.0, 90.0, 90.0]}, "primitive_vectors_A": [[-4.8107, 4.8107, 1.6473], [4.8107, -4.8107, 1.6473], [4.8107, 4.8107, -1.6473]], "fractional_sites": [["Mo", 0.0, 0.0, 0.0], ["Mo", 0.3799, 0.2989, 0.6788], ["Mo", 0.6201, 0.7011, 0.3212], ["Mo", 0.2989, 0.6201, 0.919], ["Mo", 0.7011, 0.3799, 0.081], ["As", 0.2845, 0.0579, 0.3424], ["As", 0.7155, 0.9421, 0.6576], ["As", 0.0579, 0.7155, 0.7733], ["As", 0.9421, 0.2845, 0.2267]]}, "notes_on_the_results": {"doubts": ["In HSE06 the program warned of a possible lower state, with a gap or unpaired spins, though true metals can get that warning too. None was searched for.", "For a field along at least one axis, the Hall coefficient's sign depends on the scattering.", "In r²SCAN its bands' parts of the mean Hall coefficient for equal paths nearly cancel, so unequal scattering could change even its sign.", "In r²SCAN its ρλ differs 4-fold between directions, so a polycrystal's Hall coefficient can lie far from this mean."]}, "run_times": ["relaxation of the crystal in our DFT code, with no result as it ran out of memory: 910 s on 32 vCPUs (Intel Xeon).", "r²SCAN relaxation of the crystal, with a search for lower electronic states, in our DFT code (9 atoms): 106 s on one H100.", "r²SCAN Fermi sheets at 295 K, with their orbits in a magnetic field, in our DFT code (9 atoms): 415 s on 16 vCPUs (Intel Xeon).", "r²SCAN Fermi sheets at 0 K, with their orbits in a magnetic field, in our DFT code, 2 runs (9 atoms): 104 to 159 s each on 16 vCPUs (AMD EPYC, Intel Xeon).", "PBEsol Fermi sheets at 295 K, with their orbits in a magnetic field, in our DFT code (9 atoms): 132 s on 16 vCPUs (AMD EPYC).", "LAK Fermi sheets at 295 K, with their orbits in a magnetic field, in our DFT code (9 atoms): 134 s on 16 vCPUs (AMD EPYC).", "HSE06 Fermi sheets at 295 K, with their orbits in a magnetic field, in our DFT code (9 atoms): 409 s on 16 vCPUs (Intel Xeon).", "r²SCAN with spin–orbit coupling Fermi sheets at 295 K, with their orbits in a magnetic field, in our DFT code (9 atoms): 299 s on 16 vCPUs (AMD EPYC)."]}